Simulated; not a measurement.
{"formula": "MgScInS4", "space_group": "Imma", "property": "relaxed structure and formation energy", "method": {"name": "r²SCAN", "program": "dft", "known_error": "On compounds other than oxides and halides in our tests, it missed measured formation enthalpies by 0.06 eV per atom and volumes by 1.6% on average. Its competing phases and elements may have used one too. Put on one zero, their energies agreed within 0.13 meV per atom in nine of ten, but about one magnetic run in fifty ended in another state."}, "notes": ["A learned potential took the relaxation's first steps, and DFT finished it. No distortion of lower symmetry was looked for, except any that an order of spins or orbitals brings, so the crystal may be unstable against one.", "The hull is built from a list of measured and predicted phases of these elements, in the same method. Most of those were relaxed by a learned potential and then loosely by DFT, which in a few left the potential's cell as it was.", "In our tests the cohesive energies of 22 transition metals missed by 0.4 eV per atom on average, and a compound carries its elements' errors in proportion.", "A label such as S1 counts that element's sites, in the structure's order.", "Our list of phases has no other structure of this formula, so none was compared.", "The gap in r²SCAN is typically 20 to 30% too narrow, by our tests."], "values": {"formation_energy_eV_per_atom": -1.545, "energy_above_hull_meV_per_atom": 9, "cohesive_energy_eV_per_atom": 4.4, "band_gap_eV": 1.13, "gap_is_direct": true, "least_direct_gap_eV": 1.13, "density_g_per_cm3": 3.39, "volume_Å3_per_atom": 21.85, "magnetic_order": "none", "dimensions_of_bonding": 3, "is_polar": false, "nearest_neighbours_Å": {"In–S": 2.46, "Mg–S": 2.57, "Sc–S": 2.57}, "neighbours": {"Mg": "6 S (4 at 2.57 and 2 at 2.62 Å) [MgS₆ octahedron, angles 85 to 95°]", "Sc": "6 S (2 at 2.57 and 4 at 2.59 Å) [ScS₆ octahedron, angles 86 to 94°]", "In": "4 S (2 at 2.46 and 2 at 2.50 Å) [InS₄ tetrahedron, angles 106 to 112°]", "S1": "1 In at 2.46 Å, 2 Mg at 2.57 Å and 1 Sc at 2.57 Å", "S2": "1 In at 2.50 Å, 2 Sc at 2.59 Å and 1 Mg at 2.62 Å"}, "shortest_distances_of_other_pairs_Å": {"Mg–Mg": 3.77, "Sc–Sc": 3.78, "Mg–Sc": 3.78}, "lowest_mixture_of_other_formulas": [{"formula": "MgIn2S4", "space_group": "Fd-3m", "share_of_atoms": 0.5, "formation_energy_eV_per_atom": -1.046, "structure_is_from": "the Materials Project"}, {"formula": "MgSc2S4", "space_group": "Fd-3m", "share_of_atoms": 0.5, "formation_energy_eV_per_atom": -2.062, "structure_is_from": "the Materials Project"}], "energy_above_that_mixture_meV_per_atom": 9}, "structure": {"cell": {"a": 7.534, "b": 7.568, "c": 10.73}, "sites": [["Mg", "4c", 0.25, 0.25, 0.25], ["Sc", "4a", 0, 0, 0], ["In", "4e", 0, 0.25, 0.6333], ["S", "8h", 0, 0.0198, 0.2393], ["S", "8i", 0.2349, 0.25, 0.0064]], "relaxed_in": "r²SCAN", "before_relaxation": {"source": "a calculated one from the Alexandria database", "space_group": "Imma", "cell": {"a": 7.581, "b": 7.599, "c": 10.799}, "sites": [["Mg", "4c", 0.25, 0.25, 0.25], ["Sc", "4a", 0, 0, 0], ["In", "4e", 0, 0.25, 0.6335], ["S", "8h", 0, 0.0208, 0.2385], ["S", "8i", 0.2339, 0.25, 0.0066]]}}, "notes_on_the_results": {"notes": ["Through its 6 S, Mg shares edges with 2 Mg and 4 Sc, and corners with 6 In. Through its 6 S, Sc shares edges with 4 Mg and 2 Sc, and corners with 6 In. Through its 4 S, In shares corners with 6 Mg and 6 Sc.", "The formation energy is relative to hcp Mg, hcp Sc (ferromagnetic in r²SCAN, unlike the real metal; the moments lower that metal by about 40 meV per Sc atom), tetragonal In and orthorhombic S₈.", "No moments survive from a start with parallel spins.", "The band gap is direct, at Γ."]}, "run_times": {"relaxation_and_ground_state": ["The learned potential PET-MAD, first guess at the structure, which DFT may not use (14 atoms): 14 s on 4 vCPUs (Intel Xeon).", "r²SCAN single point, 2 runs (14 atoms): 12 s (3×3×3 k-mesh, spin-polarised) and 15 s (5×5×5 k-mesh) on 4 vCPUs (AMD EPYC).", "r²SCAN relaxation (14 atoms, 3×3×3 k-mesh, 4 steps): 14 s on 4 vCPUs (AMD EPYC).", "r²SCAN single point with band energies (14 atoms, 3×3×3 k-mesh, bands at 63 k-points): 7 s on 16 vCPUs (AMD EPYC).", "r²SCAN single point with band energies (14 atoms, 3×3×3 k-mesh, bands at 4 k-points): 8 s on 4 vCPUs (AMD EPYC).", "Together these used 6.1 vCPU-minutes."]}}